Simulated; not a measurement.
{"formula": "ZrPt", "space_group": "Cmcm", "property": "Raman spectrum", "method": {"name": "harmonic modes at Γ, from force constants by perturbation theory in r²SCAN", "program": "The DFT code, with our own scripts for the modes and their symmetries", "known_error": "In our tests on 8 metals, half of 23 measured Raman lines were met within 2.1%, but three were 13 to 15% off."}, "notes": ["The lines' areas aren't calculated.", "The k-points can move a metal's low modes far: in our tests a denser mesh raised one by half in one metal, and made a large imaginary one real in another.", "Wavevectors q are in the reciprocal axes of the conventional cell.", "The values leave out spin–orbit coupling."], "caution": "Some of these results are doubtful; see the notes after them.", "structure": {"cell": {"a": 3.441, "b": 10.397, "c": 4.28}, "sites": [["Zr", "4c", 0, 0.1411, 0.25], ["Pt", "4c", 0, 0.4077, 0.25]], "relaxed_in": "r²SCAN", "starting_structure": "a calculated one from the Materials Project"}, "values": {"lines_allowed_by_symmetry": 6, "strongest_line_cm-1": null, "strongest_line_percent_of_area": null, "strongest_line_efficiency_1e-9_per_cm_per_sr": null, "total_efficiency_1e-9_per_cm_per_sr": null, "lines": [{"frequency_cm-1": 90, "symmetry": "B1g", "kinetic_energy_and_motion": "Pt 98%"}, {"frequency_cm-1": 119, "symmetry": "B3g", "kinetic_energy_and_motion": "Pt 79%, Zr 21%"}, {"frequency_cm-1": 132, "symmetry": "B1g", "kinetic_energy_and_motion": "Zr 98%"}, {"frequency_cm-1": 133, "symmetry": "Ag", "kinetic_energy_and_motion": "Pt 98%"}, {"frequency_cm-1": 183, "symmetry": "B3g", "kinetic_energy_and_motion": "Zr 79%, Pt 21%"}, {"frequency_cm-1": 192, "symmetry": "Ag", "kinetic_energy_and_motion": "Zr 98%"}], "optical_modes_by_where_symmetry_allows_them": {"Raman": "2Ag + 2B1g + 2B3g", "infrared": "B1u + B2u + B3u"}}, "ground_state": {"method": "r²SCAN", "program": "dft", "energy_above_hull_meV_per_atom": 0, "magnetic_order": "none"}, "notes_on_the_results": {"notes": ["In r²SCAN the crystal has no gap, so any laser would be in resonance.", "Its harmonic spectrum, by frozen waves, has a mode of 19i cm⁻¹ at q = (1/2, 0, 1/2), so the crystal may distort at 0 K, and all of this is for the undistorted structure."]}, "run_times": {"this_property": ["r²SCAN DFPT Γ-point phonons with their ground state (4 atoms, 2,700 k-points): 4.8 min on 16 vCPUs (AMD EPYC)."]}}